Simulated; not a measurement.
{"formula": "Pd9Sn2Te", "space_group": "P4/mmm", "property": "plasma frequency and Fermi velocity", "method": {"name": "r²SCAN", "program": "The DFT code and BoltzTraP2 26.3.1", "known_error": "In our tests on 28 metals, its plasma frequencies missed the measured ones by 13% in the median and were mostly too high, most of all in the magnets Fe and FeSn, at 1.7 and 2.6 times the measured."}, "notes": ["BoltzTraP2 interpolated the bands from 676 irreducible k-points. The sums over the Fermi surface are at 300 K, without spin–orbit coupling. The plasma frequency is Drude's, unscreened. All electrons are taken to have one mean free path λ, which isn't calculated. Correlations that make electrons heavier are left out."], "structure": {"cell": {"a": 4.025, "c": 12.058}, "sites": [["Pd", "1a", 0, 0, 0], ["Pd", "2e", 0, 0.5, 0.5], ["Pd", "2g", 0, 0, 0.3349], ["Pd", "4i", 0, 0.5, 0.172], ["Sn", "2h", 0.5, 0.5, 0.3355], ["Te", "1c", 0.5, 0.5, 0]], "relaxed_in": "r²SCAN", "starting_structure": "a calculated one from the Alexandria database"}, "values": {"plasma_frequency_eV": 3.21, "rms_fermi_velocity_1e5_m_per_s": 4.13, "resistivity_times_mean_free_path_1e-16_ohm_m2": 21.4, "lowest_plasma_frequency_eV": 2.27, "highest_plasma_frequency_eV": 3.59, "resistivity_times_mean_free_path_along_best_axis_1e-16_ohm_m2": 17.0, "resistivity_times_mean_free_path_along_worst_axis_1e-16_ohm_m2": 44.2}, "ground_state": {"method": "r²SCAN", "program": "dft", "energy_above_hull_meV_per_atom": 41, "magnetic_order": "none"}, "notes_on_the_results": {"notes": ["The plasma frequency is 3.59 eV in the ab plane and 2.27 along c, with a root mean square of 3.21. On their own k-mesh, these sums have 0.38 states per eV and atom at the Fermi level.", "The resistivity times λ is 17.0 × 10⁻¹⁶ Ω m² in the ab plane and 44.2 along c, with a harmonic mean of 21.4."]}, "run_times": {"this_property": ["r²SCAN single point with band energies (12 atoms, 256 k-points, bands at 50 k-points): 36 s on 4 vCPUs (Intel Xeon).", "r²SCAN single point with band energies, 6 runs (12 atoms, 256 k-points): from 12 s (bands at 270 k-points) to 26 s (bands at 676 k-points) on 16 vCPUs, summing to 2.0 min.", "BoltzTraP2, band interpolation and Boltzmann transport, 4 runs (12 atoms, 10 bands): from 4 s (50 irreducible k-points) to 7 s (676 irreducible k-points) on 4 vCPUs (Intel Xeon), summing to 19 s.", "Together these used 36 vCPU-minutes."]}}